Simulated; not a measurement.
{"formula": "Na2ZnSn2S6", "space_group": "Fdd2", "property": "an insulator's quasiparticle gap, as photoemission measures it", "method": {"name": "G₀W₀, starting from the crystal as relaxed in r²SCAN+rVV10", "program": "dft", "settings": {"start": "r²SCAN"}, "as_run": ["G₀W₀ from r²SCAN, by the DFT code, on the structure that r²SCAN+rVV10 relaxed in the DFT code, with the screening's full dependence on frequency and without spin–orbit coupling or phonons."], "by_quantity": ["band gap, least direct gap: G₀W₀ from r²SCAN"], "in_general": "One step of many-body perturbation theory corrects a starting functional's band edges for screened exchange and correlation. Excitons, phonons and spin–orbit coupling, which usually lower absorption edges, are left out. Started from r²SCAN it averaged 0.1 eV above 24 simple solids' measured gaps, and started from HSE06 0.3, scattering by 0.2. From r²SCAN, shallow filled d levels left gaps too narrow, by 1.4 eV in CuCl and 0.5 in ZnO, probably partly because our basis is incomplete. The DFT code calculates the quasiparticle levels. Our own scripts extrapolate them in plane waves and k-points, interpolate the corrections onto the crystal's denser bands, and for heavy atoms may estimate spin–orbit coupling from its effect in r²SCAN."}, "notes": ["G₀W₀ from r²SCAN, by the DFT code, on the structure that r²SCAN+rVV10 relaxed in the DFT code, with the screening's full dependence on frequency and without spin–orbit coupling or phonons."], "caution": "Some of these results are doubtful; see the notes after them.", "values": {"band_gap_by_G₀W₀_from_r²SCAN_in_eV": 3.41, "least_direct_gap_by_G₀W₀_from_r²SCAN_in_eV": 3.41, "excess_of_the_least_direct_gap_over_the_band_gap_by_G₀W₀_from_r²SCAN_in_eV": 0}, "structure": {"cell": {"a": 13.008, "b": 23.448, "c": 7.241}, "sites": [["Na", "16b", 0.0785, 0.2005, 0], ["Zn", "8a", 0, 0, 0.2376], ["Sn", "16b", 0.1225, 0.1111, 0.5143], ["S", "16b", 0.0372, 0.4208, 0.5545], ["S", "16b", 0.0547, 0.3629, 0.0762], ["S", "16b", 0.1044, 0.2648, 0.6724]], "relaxed_in": "r²SCAN+rVV10", "starting_structure": "a measured one from the Crystallography Open Database"}, "notes_on_the_results": {"notes": ["Band gap by G₀W₀: 3.41 eV, direct, at Γ. Other k-points, in another valley or along a flat band, lie so near an edge in energy that whether the gap is direct is too close to tell. Taken at face value, the valence band is 0.03 eV lower at the zone-boundary point k = (0, 1, 0) than at Γ. Here k is in the reciprocal axes of the conventional cell.", "In r²SCAN without rVV10, G₀W₀'s two edge states lie 2.21 eV apart. With bare exact exchange in place of r²SCAN's exchange and correlation they would lie 9.0 eV apart, so screening takes back 5.6 eV. The quasiparticles' weights Z are 0.76 at the top and 0.80 at the bottom.", "Convergence: 12 k-points, with the screening and the empty bands cut off at 100 eV, give an unconverged 3.38 eV. Extrapolating the mesh, from 8 and 12 points, changes that by +0.01 eV. Extrapolating the basis, by runs with harder PAW files and cutoffs of up to 260 eV on a coarser mesh, and by a remainder that is fitted to higher cutoffs in small cells, changes it by +0.02 eV. The numerical error is about ±0.05 eV, mostly from the basis.", "Spin–orbit coupling changes r²SCAN's gap by under 0.02 eV."], "on_the_method": {"caveats": ["The numerical error is about ±0.05 eV, mostly from the basis."], "uncertainty_of_the_calculation": {"band gap": "0.05 eV"}}}, "run_times": {"this_calculation": ["G₀W₀@r²SCAN quasiparticle energies with their ground state, 4 runs (22 atoms): from 37 s (3 k-points, 1,467 bands, 105 eV screening cutoff) to 95 s (3 k-points, 2,775 bands, 165 eV screening cutoff) on 16 vCPUs, summing to 4.4 min.", "G₀W₀@r²SCAN quasiparticle energies with their ground state (22 atoms, 3 k-points, 1,348 bands, 100 eV screening cutoff): 52 s on 4 vCPUs (AMD EPYC).", "G₀W₀@r²SCAN quasiparticle energies with their ground state (22 atoms, 3 k-points, 5,374 bands, 260 eV screening cutoff): 6.3 min on 60 vCPUs (AMD EPYC).", "r²SCAN+rVV10 single point with band energies, 2 runs (22 atoms, 20 k-points): 13 s (bands at 1 k-point) and 15 s (bands at 3 k-points) on 4 vCPUs (AMD EPYC).", "r²SCAN single point (22 atoms, 20 k-points): 13 s on 4 vCPUs (AMD EPYC).", "r²SCAN single point (22 atoms, 75 k-points): 10 s on 16 vCPUs (AMD EPYC).", "r²SCAN single point with band energies (22 atoms, 20 k-points, bands at 27 k-points): 9 s on 16 vCPUs (AMD EPYC).", "r²SCAN single point with band energies, 3 runs (22 atoms, 20 k-points): from 12 s (bands at 1 k-point) to 18 s (bands at 8 k-points) on 4 vCPUs (AMD EPYC), summing to 46 s.", "r²SCAN+SOC single point with band energies (22 atoms, 20 k-points, with a search for the band edges over many further k-points): 54 s on 16 vCPUs (AMD EPYC).", "Together these used 8.0 vCPU-hours."]}}